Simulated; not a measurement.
{"formula": "Sr2ZnMoO6", "space_group": "P2_1/c", "property": "orbital make-up of the electronic states", "method": {"name": "r²SCAN, with Löwdin's projections of the states", "program": "our DFT code", "known_error": "In our tests on 61 crystals, our DFT code and VASP agreed within 0.05 eV on a centre and 1 point on a share nine times in ten, but another choice of orbitals often changes a share by 10 to 60% of itself, and typically moves a centre by 0.1 eV, or by 0.3 for an early metal's d and 0.7 for a metal's p."}, "notes": ["Our DFT code projects the states on free atoms' orbitals, made orthogonal by Löwdin's method, and our own script averages over energy, so counts and shares are approximate.", "A shell's centre is the mean energy of the middle 80% of its filled states, over all its element's atoms, and its marks are the means around their 10% and 90% points. Its count includes its share of the bonds, so a formally empty shell has one too.", "What a shell has below the lowest energy that is counted, as in the 2s bands of N, O and F, is left out, so its count can be short.", "In our tests against measurement (in arXiv:1505.05245 and arXiv:2007.11150), r²SCAN put the d states of Zn and Cd 1.6 to 3.2 eV too high.", "Energies are from the valence-band top, and states are counted down to −12 eV, or −17 for Zn 3d. A shell may have gaps between its marks, so its centre is a mean and needn't be a level. Weight in a distant band can pull a mark far out, and the centre too.", "The shares of the highest filled and the lowest empty state are means over any states that are degenerate with them. Those within 0.3 eV can differ, since a flatter band nearby can outweigh that state.", "The rest of the states lies in shells that aren't named, such as most elements' outer s, or in no orbital, as between the atoms. Most metals' empty p shells aren't projected on, so their neighbours' counts and shares take in part of that weight.", "The empty d shell of Sr is projected on for the shares, and not for the counts.", "The d shell of Sr is wide enough to take in part of the neighbours' states, so its weight in the filled states can be too high.", "The remaining notes are on the crystal's structure and ground state.", "The gap in r²SCAN is typically 20 to 30% too narrow, by our tests."], "values": {"filled_shells": {"Zn 3d": {"electrons_per_atom": 9.9, "centre_eV": -4.16, "lower_mark_eV": -5.2, "upper_mark_eV": -1.7}, "Mo 4d": {"electrons_per_atom": 3.4, "centre_eV": -4.36, "lower_mark_eV": -5.6, "upper_mark_eV": -2.9}, "O 2p": {"electrons_per_atom": 5.1, "centre_eV": -2.23, "lower_mark_eV": -5.0, "upper_mark_eV": -0.5}}, "shares_within_0.3_eV_of_the_valence_band_top_percent": {"O 2p": 83, "Zn 3d": 14, "Sr 4d": 1, "the rest": 2}, "shares_within_0.3_eV_of_the_conduction_band_bottom_percent": {"Mo 4d": 61, "O 2p": 27, "Sr 4d": 6, "the rest": 6}, "shares_of_the_highest_filled_state_percent": {"O 2p": 81, "Zn 3d": 17, "the rest": 2}, "shares_of_the_lowest_empty_state_percent": {"Mo 4d": 64, "O 2p": 21, "Sr 4d": 9, "Zn 3d": 1, "the rest": 5}}, "structure": {"cell": {"a": 5.616, "b": 5.594, "c": 9.694, "beta": 125.34}, "sites": [["Sr", "4e", 0.2524, 0.0174, 0.7495], ["Zn", "2a", 0, 0, 0], ["Mo", "2d", 0.5, 0, 0.5], ["O", "4e", 0.2082, 0.0061, 0.2608], ["O", "4e", 0.2661, 0.7172, 0.027], ["O", "4e", 0.3119, 0.2371, 0.0274]], "relaxed_in": "r²SCAN", "starting_structure": "a calculated one from the Alexandria database"}, "ground_state": {"method": "r²SCAN", "program": "our DFT code", "energy_above_hull_meV_per_atom": 2, "magnetic_order": "none"}, "run_times": {"this_property": ["Our DFT code, r²SCAN single point with density of states, 2 runs (20 atoms, 100 k-points, 700-point k-mesh for the density of states): 40 to 41 s each on 16 vCPUs (AMD EPYC).", "Of these, the runs added for the analysis of the shells (methods run: r²SCAN) used 11 vCPU-minutes.", "Of these, the runs added for the analysis of the band edges (methods run: r²SCAN) used 11 vCPU-minutes.", "A calculation may also rest on runs that weren't added for it."]}}